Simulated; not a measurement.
{"formula": "Ti2Ni2Cu2InAl", "space_group": "P-4m2", "property": "plasma frequency and Fermi velocity", "method": {"name": "r²SCAN", "program": "The DFT code and BoltzTraP2 26.3.1", "known_error": "In our tests on 28 metals, its plasma frequencies missed the measured ones by 13% in the median and were mostly too high, most of all in the magnets Fe and FeSn, at 1.7 and 2.6 times the measured."}, "notes": ["BoltzTraP2 interpolated the bands from 180 irreducible k-points. The sums over the Fermi surface are at 300 K, without spin–orbit coupling. The plasma frequency is Drude's, unscreened. All electrons are taken to have one mean free path λ, which isn't calculated. Correlations that make electrons heavier are left out."], "values": {"plasma_frequency_eV": 3.1, "rms_fermi_velocity_1e5_m_per_s": 3.23, "resistivity_times_mean_free_path_1e-16_ohm_m2": 17.6, "lowest_plasma_frequency_eV": 2.97, "highest_plasma_frequency_eV": 3.16, "resistivity_times_mean_free_path_along_best_axis_1e-16_ohm_m2": 17.2, "resistivity_times_mean_free_path_along_worst_axis_1e-16_ohm_m2": 18.6}, "structure": {"cell": {"a": 4.237, "c": 6.076}, "sites": [["Ti", "1a", 0, 0, 0], ["Ti", "1c", 0.5, 0.5, 0.5], ["Ni", "2g", 0, 0.5, 0.2702], ["Cu", "2g", 0, 0.5, 0.731], ["In", "1b", 0.5, 0.5, 0], ["Al", "1d", 0, 0, 0.5]], "relaxed_in": "r²SCAN", "starting_structure": "a calculated one from the Open Quantum Materials Database"}, "ground_state": {"method": "r²SCAN", "program": "dft", "energy_above_hull_meV_per_atom": 6, "magnetic_order": "none"}, "notes_on_the_results": {"notes": ["The plasma frequency is 3.16 eV in the ab plane and 2.97 along c, with a root mean square of 3.10. On their own k-mesh, these sums have 0.48 states per eV and atom at the Fermi level.", "The resistivity times λ is 17.2 × 10⁻¹⁶ Ω m² in the ab plane and 18.6 along c, with a harmonic mean of 17.6."]}, "run_times": {"this_property": ["r²SCAN single point with band energies, 2 runs (8 atoms, 392 k-points): 17 s (bands at 75 k-points) and 25 s (bands at 180 k-points) on 4 vCPUs (AMD EPYC).", "r²SCAN single point with band energies (8 atoms, 392 k-points, bands at 320 k-points): 12 s on 16 vCPUs (AMD EPYC).", "BoltzTraP2, band interpolation and Boltzmann transport, 2 runs (8 atoms, 6 bands): 3 s (75 irreducible k-points) and 4 s (180 irreducible k-points) on 4 vCPUs (AMD EPYC).", "Together these used 6.5 vCPU-minutes."]}}